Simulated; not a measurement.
{"formula": "NiRhBO5", "space_group": "P-1", "property": "magnetic ground state among collinear orders", "method": {"name": "r²SCAN+U (U = 2.4 eV on Ni)", "program": "dft", "known_error": "On oxides and halides with a U in our tests, it told rightly whether a magnet has a net moment or is an antiferromagnet in 158 of 184, missed measured ordered moments by 0.3 μB on average, and gave an order to 10 of 11 that really have none. Its competing phases and elements may have used any of our builds. Put on one zero, their energies agreed within 0.13 meV per atom in nine of ten, but about one magnetic run in fifty ended in another state."}, "notes": ["The moments are spins alone, and a site's is that within a sphere whose radius is about 0.4 of its atom's shortest bond. That holds only a third to three quarters of a 4d or 5d ion's spin.", "A label such as Rh1 counts that element's sites, in the structure's order.", "The polarisation is averaged over about 0.1 eV.", "Moments that are too large can reverse the polarisation's sign, as they do in iron.", "With a U, an order of the d orbitals can distort a crystal far more than it really does."], "caution": "Some of these results are doubtful; see the notes after them.", "values": {"magnetic_order": "ferrimagnetic", "kind_of_order_is_decided_in_this_method": true, "net_moment_μB_per_formula_unit": 1.04, "magnetisation_T": 0.16, "site_moments_μB": {"Ni": 1.58, "Rh1": -0.6, "Rh2": 0.23, "O2": -0.1, "O4": 0.04, "O1": -0.04, "O5": -0.27}, "spin_polarisation_at_fermi_level_percent": 65, "list_of_orders": [{"order": "the ground state's order (spins opposed in none of the Ni–Ni pairs at 3.12 Å, all of the Ni–Rh1 pairs at 3.30 Å and all at 3.37 Å)", "energy_meV_per_magnetic_atom": 0}, {"order": "spins opposed in none of the Ni–Ni pairs at 3.12 Å, none of the Ni–Rh1 pairs at 3.30 Å and all at 3.37 Å (0.4 μB on Rh)", "energy_meV_per_magnetic_atom": 9.9}, {"order": "spins opposed in none of the Ni–Ni pairs at 3.12 Å, none of the Ni–Rh1 pairs at 3.30 Å and all at 3.37 Å", "energy_meV_per_magnetic_atom": 11.9}, {"order": "spins opposed in all of the Ni–Ni pairs at 3.12 Å, all of the Ni–Rh1 pairs at 3.30 Å and all at 3.37 Å", "energy_meV_per_magnetic_atom": 21}]}, "structure": {"cell": {"a": 4.935, "b": 5.168, "c": 6.849, "alpha": 106.57, "beta": 101.43, "gamma": 108.44}, "sites": [["Ni", "2i", 0.3502, 0.7093, 0.2974], ["Rh", "1a", 0, 0, 0], ["Rh", "1b", 0, 0, 0.5], ["B", "2i", 0.3024, 0.6819, 0.7427], ["O", "2i", 0.0289, 0.6486, 0.8072], ["O", "2i", 0.0819, 0.8953, 0.2369], ["O", "2i", 0.3125, 0.4029, 0.6191], ["O", "2i", 0.3279, 0.8704, 0.6089], ["O", "2i", 0.4385, 0.201, 0.0607]], "relaxed_in": "r²SCAN+U (U = 2.4 eV on Ni)", "starting_structure": "a calculated one from the Alexandria database"}, "ground_state": {"method": "r²SCAN+U", "program": "dft", "energy_above_hull_meV_per_atom": 146}, "notes_on_the_results": {"notes": ["By their coarse meshes of k-points, the list's energies can be several meV off.", "The crystal's relaxation moved far from the starting structure.", "The crystal's relaxation began in space group C2/c with 16 atoms in the primitive cell, and didn't keep that symmetry.", "Spins are parallel out to 3.12 Å, and opposed in all of the Ni–Rh1 pairs at 3.30 Å and in all at 3.37 Å. That leaves out the Rh atoms with smaller moments.", "This is the lowest state found from 17 collinear starts. The list's distances and energies, per magnetic atom, are from rougher runs with fewer k-points, on the structure relaxed from parallel spins. Some spins of a parallel start turned over by themselves, so there is no relaxed parallel state to compare with. One of the rougher runs did end with its spins parallel on Ni with Rh2 opposed (0.2 μB on Rh), at +16.9 on the list's scale. The list leaves out further states, from +16.9 up. The atoms that count as magnetic here are all of the Ni and half of the Rh.", "The electrons with a U may settle in several states, and this is the lowest that a search found in this cell. The orbitals with a U have less symmetry than the starting structure, and the atoms were free to follow. A run that starts from free atoms' orbitals, with high parallel spins, ends instead in another metallic state. That lies 8 meV per atom above the lowest state that a search of the orbitals finds, with both on a starting guess that a learned potential had relaxed and DFT hadn't.", "It isn't a half-metal: the minority spin has a gap of 0.07 eV, but the Fermi level lies 0.09 eV below it.", "The crystal comes out as a metal with its U, which suits insulators: a U favours moments, and an order of charges or orbitals that would open a gap can be missed.", "The ground state leaves out spin–orbit coupling, which is strong on Rh, and can change or remove the moments, and with them the order and any gap."]}}